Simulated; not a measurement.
{"formula": "Ca3MnAl3Si2", "space_group": "P-62m", "property": "electric field gradients and quadrupole couplings", "method": {"name": "r²SCAN", "program": "dft", "known_error": "In our tests on 74 crystals, none a known magnet or with a U, 83 quadrupole couplings lay typically 10% from the measured ones, but small ones can be far off, and in four salts with nearly degenerate d orbitals Fe's Mössbauer splittings were mostly 1.6 to 3 times too large."}, "notes": ["The gradients are for atoms at rest. Vzz is the tensor's principal value of largest size. A coupling is the size of eQVzz/h, for the isotope's tabulated quadrupole moment Q (Stone, IAEA, INDC(NDS)-0833, 2021).", "The gradients are those of the magnetic state, whose order, uneven filling of the orbitals or slight distortion can give a site a gradient or an asymmetry that the structure's symmetry forbids. Where it makes a site's atoms differ, the largest is given. An NQR line leaves out the hyperfine field of that order, which would split it.", "The remaining notes are on the crystal's structure and ground state.", "r²SCAN can give a metal moments that are too large, or that the real one lacks, and can choose the wrong order."], "caution": "Some of these results are doubtful; see the notes after them.", "values": {"sites": {"Ca": {"Vzz_1e21_V_per_m2": 1.21, "asymmetry": 0.49, "isotope": "43Ca", "quadrupole_coupling_size_MHz": 1.19, "highest_NQR_line_MHz": 0.25}, "Mn": {"Vzz_1e21_V_per_m2": -3.35, "asymmetry": 0.0, "isotope": "55Mn", "quadrupole_coupling_size_MHz": 26.7, "highest_NQR_line_MHz": 8.01}, "Al": {"Vzz_1e21_V_per_m2": -1.9, "asymmetry": 0.43, "Vzz_axis": "along c", "isotope": "27Al", "quadrupole_coupling_size_MHz": 6.72, "highest_NQR_line_MHz": 1.95}, "Si": {"Vzz_1e21_V_per_m2": -4.28, "asymmetry": 0.0}}}, "structure": {"cell": {"a": 6.946, "c": 4.415}, "sites": [["Ca", "3f", 0.4276, 0, 0], ["Mn", "1a", 0, 0, 0], ["Al", "3g", 0.7575, 0, 0.5], ["Si", "2d", "1/3", "2/3", 0.5]], "relaxed_in": "r²SCAN", "starting_structure": "a calculated one from the Alexandria database"}, "ground_state": {"method": "r²SCAN", "program": "dft", "energy_above_hull_meV_per_atom": 66, "magnetic_order": "ferromagnetic"}, "notes_on_the_results": {"notes": ["By Löwdin's projections, Al's p orbital along the axis of Vzz holds 0.99 electrons, and the two across it 0.71 each on average. These counts move charge from anions to cations, so they compare only between sites with like neighbours, and to about 0.03 electron. In our tests such counts followed large changes of a gradient, but not always those of about 10%.", "At Ca, Mn and Si, a coarser mesh of k-points may change the gradient by up to a quarter, or by 0.04 × 10²¹ V/m² where it is small."]}, "run_times": {"this_property": ["r²SCAN single point with electric field gradients, 2 runs (9 atoms, spin-polarised): 25 s (1,215 k-points) and 57 s (2,736 k-points) on 16 vCPUs (AMD EPYC).", "r²SCAN single point (9 atoms, 528 k-points, spin-polarised): 55 s on 4 vCPUs (AMD EPYC).", "Together these used 26 vCPU-minutes."]}}